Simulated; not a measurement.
{"formula": "Fe2P2O7", "space_group": "P2_1/c", "property": "orbital make-up of the electronic states", "method": {"name": "r²SCAN+U (U = 2.5 eV on Fe), with Löwdin's projections of the states", "program": "our DFT code", "known_error": "In our tests on eleven compounds of Cr to Ni, VASP's U, which acts on other orbitals than our DFT code's, gave the d states 1 to 9 points more of the valence edge, in one made the lowest empty state another band's, and moved the d states' centre up by up to 0.4 eV and the anion's p down by up to 0.6 in the five where those were compared, while another choice of orbitals often changes a share by 10 to 60% of itself."}, "notes": ["Our DFT code projects the states on free atoms' orbitals, made orthogonal by Löwdin's method, and our own script averages over energy, so counts and shares are approximate.", "A shell's centre is the mean energy of the middle 80% of its filled states, over all its element's atoms, and its marks are the means around their 10% and 90% points. Its count includes its share of the bonds, so a formally empty shell has one too.", "What a shell has below the lowest energy that is counted, as in the 2s bands of N, O and F, is left out, so its count can be short.", "Energies are from the valence-band top, and states are counted down to −12 eV. A shell may have gaps between its marks, so its centre is a mean and needn't be a level. Weight in a distant band can pull a mark far out, and the centre too.", "The U lowers the filled states of the shell that it acts on and raises the empty ones, so these figures depend on its size.", "The shares of the highest filled and the lowest empty state are means over any states that are degenerate with them. Those within 0.3 eV can differ, since a flatter band nearby can outweigh that state.", "The rest of the states lies in shells that aren't named, such as most elements' outer s, or in no orbital, as between the atoms. Most metals' empty p shells aren't projected on, so their neighbours' counts and shares take in part of that weight.", "The remaining notes are on the crystal's structure and ground state.", "In our tests on oxides, the gap in r²SCAN with a U missed measured ones by 0.5 eV on average, and was about as often too wide as too narrow.", "r²SCAN+U can choose the wrong magnetic order, or give one to a crystal that really has none."], "caution": "The crystal's structure or ground state is in some doubt; see the notes after the results.", "values": {"filled_shells": {"Fe 3d": {"electrons_per_atom": 6.2, "centre_eV": -3.23, "lower_mark_eV": -6.1, "upper_mark_eV": -0.3}, "P 3p": {"electrons_per_atom": 0.9, "centre_eV": -6.89, "lower_mark_eV": -8.7, "upper_mark_eV": -3.8}, "O 2p": {"electrons_per_atom": 4.9, "centre_eV": -4.73, "lower_mark_eV": -8.0, "upper_mark_eV": -2.2}}, "shares_within_0.3_eV_of_the_valence_band_top_percent": {"Fe 3d": 92, "O 2p": 6, "the rest": 1}, "shares_within_0.3_eV_of_the_conduction_band_bottom_percent": {"Fe 3d": 92, "O 2p": 3, "P 3p": 1, "the rest": 5}, "shares_of_the_highest_filled_state_percent": {"Fe 3d": 89, "O 2p": 10, "the rest": 1}, "shares_of_the_lowest_empty_state_percent": {"Fe 3d": 89, "O 2p": 3, "P 3p": 1, "the rest": 6}}, "structure": {"cell": {"a": 4.509, "b": 9.991, "c": 5.459, "beta": 97.06}, "sites": [["Fe", "4e", 0.3853, 0.1568, 0.5992], ["P", "4e", 0.1444, 0.6104, 0.3452], ["O", "2a", 0, 0, 0], ["O", "4e", 0.1114, 0.2004, 0.2603], ["O", "4e", 0.288, 0.5381, 0.1432], ["O", "4e", 0.3793, 0.6812, 0.524]], "relaxed_in": "r²SCAN+U (U = 2.5 eV on Fe)", "starting_structure": "a measured one from the Crystallography Open Database"}, "ground_state": {"method": "r²SCAN+U", "program": "our DFT code", "energy_above_hull_meV_per_atom": 0, "magnetic_order": "antiferromagnetic"}, "notes_on_the_results": {"notes": ["The remaining notes are on the crystal's structure and ground state.", "Its volume ends 7% larger than in the measured structure from which it began, which is beyond the usual error.", "The electrons with a U may settle in several states, and this is the lowest that a search found in this cell."]}, "run_times": {"this_property": ["Our DFT code, r²SCAN+U single point with density of states (22 atoms, 90 k-points, 780-point k-mesh for the density of states, spin-polarised): 3.0 min on 16 vCPUs (AMD EPYC)."]}}